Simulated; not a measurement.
{"formula": "Ni9InGa2", "space_group": "P4/mmm", "property": "magnetic moments under pressure", "method": {"name": "r²SCAN, from cells of slightly less and more volume with the shape and atoms relaxed, at 0 K", "program": "dft", "known_error": "In our tests of r²SCAN on three strongly magnetic metals, the net moment's fall with pressure was within 12% of the measured one in two of them, but three times too small in YFe₂, and in 29 crystals whose d ln m/d ln V was 1 or more, another meta-GGA found no magnetic order in half, and typically differed by a factor of two in the rest."}, "notes": ["The remaining notes are on the crystal's structure and ground state.", "r²SCAN can give a metal moments that are too large, or that the real one lacks, and can choose the wrong order."], "structure": {"cell": {"a": 3.603, "c": 10.728}, "sites": [["Ni", "1a", 0, 0, 0], ["Ni", "2e", 0, 0.5, 0.5], ["Ni", "2g", 0, 0, 0.3388], ["Ni", "4i", 0, 0.5, 0.1792], ["In", "1c", 0.5, 0.5, 0], ["Ga", "2h", 0.5, 0.5, 0.3386]], "relaxed_in": "r²SCAN", "starting_structure": "a calculated one from the Alexandria database"}, "values": {"log_moment_slope_with_log_volume": 1.14, "hydrostatic_bulk_modulus_GPa": 191}, "ground_state": {"method": "r²SCAN", "program": "dft", "energy_above_hull_meV_per_atom": 28, "magnetic_order": "ferromagnetic"}, "notes_on_the_results": {"notes": ["With 2% less and more volume (steps of 0.02 in ln V), and the shape and atoms relaxed, in the same magnetic order, the pressure changes by +4.01 and −3.64 GPa, which is a bulk modulus of 191 GPa. Each 1% of volume changes a by 0.33% and c by 0.34%.", "The integral of the spin density's size, which is 0.34 μB per atom, changes by −2.26% when squeezed and by +2.30% when stretched, so d ln m/d ln V is 1.14. The net moment changes by −0.042 and +0.043 μB per formula unit."]}, "run_times": {"this_property": ["r²SCAN relaxation in a fixed cell, 5 runs (12 atoms, 588 k-points, spin-polarised): from 25 s (1 step) to 53 s (2 steps) on 16 vCPUs (Intel Xeon), summing to 3.0 min."]}}